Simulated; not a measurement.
{"formula": "K2AgIn3Se6", "space_group": "C2/c", "property": "relaxed structure and ground state", "method": {"name": "vdW-DF-cx", "program": "VASP 6.6.1", "in_general": "The crystal is relaxed with density functional theory in VASP, a plane-wave PAW code, using vdW-DF-cx, a nonlocal van der Waals functional, with spin. DFT starts from a learned potential's guess (PET-MAD or PET-OMat) where that lies near the starting structure, and from the starting structure too where the guess goes far. A few collinear magnetic orders are tried wherever a moment survives, and the relaxation keeps the starting symmetry unless such an order lowers it. All this is at 0 K, for perfectly ordered crystals, without zero-point energy, spin–orbit coupling or a Hubbard U. VASP gives the energies, forces and stresses, and our own optimiser moves the atoms and the cell, with the stress corrected for the finite cutoff."}, "values": {"volume_Å3_per_atom": 30.05, "density_g_per_cm3": 4.62, "formation_energy_eV_per_atom": -0.715, "band_gap_eV": 1.09, "least_direct_gap_eV": 1.09, "magnetic_order": "none"}, "structure": {"cell": {"a": 11.669, "b": 11.665, "c": 21.408, "beta": 98.07}, "sites": [["K", "8f", 0.0715, 0.1792, 0.0826], ["K", "8f", 0.1568, 0.448, 0.4173], ["Ag", "4e", 0, 0.0621, 0.25], ["Ag", "4e", 0, 0.5668, 0.25], ["In", "8f", 0.035, 0.1847, 0.8886], ["In", "8f", 0.2134, 0.437, 0.612], ["In", "8f", 0.2475, 0.1864, 0.7499], ["Se", "8f", 0.0438, 0.337, 0.5387], ["Se", "8f", 0.0969, 0.425, 0.1747], ["Se", "8f", 0.119, 0.0511, 0.6742], ["Se", "8f", 0.1373, 0.2015, 0.3259], ["Se", "8f", 0.1541, 0.0345, 0.9617], ["Se", "8f", 0.1566, 0.3193, 0.8261]], "relaxed_in": "vdW-DF-cx", "starting_structure": "a calculated one from the Materials Project", "before_relaxation": {"space_group": "C2/c", "cell": {"a": 11.748, "b": 11.724, "c": 21.384, "beta": 98.1}, "sites": [["K", "8f", 0.0699, 0.1773, 0.0831], ["K", "8f", 0.1549, 0.4498, 0.4168], ["Ag", "4e", 0, 0.0625, 0.25], ["Ag", "4e", 0, 0.5653, 0.25], ["In", "8f", 0.0351, 0.1862, 0.8886], ["In", "8f", 0.2146, 0.4369, 0.6117], ["In", "8f", 0.2471, 0.186, 0.75], ["Se", "8f", 0.0483, 0.334, 0.5393], ["Se", "8f", 0.1006, 0.4261, 0.1748], ["Se", "8f", 0.1171, 0.0544, 0.6744], ["Se", "8f", 0.1397, 0.201, 0.3254], ["Se", "8f", 0.1564, 0.0385, 0.9609], ["Se", "8f", 0.1556, 0.3175, 0.8257]]}}, "notes_on_the_results": {"notes": ["Relaxed K₂AgIn₃Se₆: space group C2/c, 48 atoms in the primitive cell, 30.05 Å³ per atom, 4.62 g/cm³", "Neighbours: K1 and K2 have 7 Se at 3.31 to 3.65 Å. Ag1 and Ag2 have 4 Se at 2.63 to 2.67 Å [AgSe₄ tetrahedron, angles 103 to 120°]. In1, In2 and In3 have 4 Se at 2.58 to 2.62 Å [InSe₄ tetrahedron, angles 99 to 121°]. Se1 and Se5 have 2 In at 2.61 to 2.62 Å (104° apart) and 3 K at 3.31 to 3.65 Å. Se2, Se3, Se4 and Se6 have 2 In at 2.58 to 2.61 Å, 1 Ag at 2.63 to 2.67 Å and 2 K at 3.33 to 3.48 Å.", "Formation energy: −0.715 eV per atom, from bcc K (space group Im-3m), fcc Ag (space group Fm-3m), tetragonal In (space group I4/mmm) and trigonal Se (space group P3_121).", "Magnetism: no moments survive from a start with parallel spins.", "Band gap (vdW-DF-cx): 1.09 eV, direct, at Γ."]}, "run_times": {"this_calculation": ["The learned potential PET-MAD, first guess at the structure, which DFT may not use (48 atoms): 10 s on 4 vCPUs (AMD EPYC).", "VASP, vdW-DF-cx single point, 2 runs (48 atoms): 33 min (9 k-points, spin-polarised, light settings) and 45 min (16 k-points) on 32 vCPUs (AMD EPYC).", "The learned potential PET-OMat, finite-difference Hessian to precondition DFT's relaxation (48 atoms): 15 s on 4 vCPUs (Intel Xeon).", "VASP, vdW-DF-cx relaxation (48 atoms, 9 k-points, 4 steps): 28 min on 32 vCPUs (AMD EPYC).", "VASP, vdW-DF-cx single point with band energies (48 atoms, 9 k-points, bands at 45 k-points): 53 min on 32 vCPUs (AMD EPYC).", "Together these used 85 vCPU-hours."]}}